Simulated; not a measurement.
{"formula": "K3Ag2MnCl8", "space_group": "P-3m1", "property": "magnetic ordering temperature, exchange couplings and magnons", "method": {"name": "r²SCAN linear response, with a classical Monte Carlo", "program": "The DFT code and UppASD 6.0.2"}, "notes": ["These values belong to the calculated collinear order, which may well not be the real one, and another order would have others.", "The spins are turned slightly, with all the electrons free to relax, and the energy is mapped on E = −Σ J e·e over pairs of unit vectors, so a positive J favours parallel spins.", "The response leaves out the U with which the crystal was relaxed.", "The Curie–Weiss temperature is much rougher than an ordering temperature, and can have the wrong sign where couplings compete.", "A coupling's neighbours are the number of such pairs that an atom of its first site has, on average.", "The remaining notes are on the crystal's structure and ground state.", "r²SCAN+U+rVV10 can choose the wrong magnetic order, or give one to a crystal that really has none."], "caution": "Some of these results are doubtful; see the notes after them.", "values": {"curie_temperature_K": 212, "mean_field_temperature_K": 399, "curie_weiss_temperature_K": 399, "model_keeps_the_order": true, "magnon_bandwidth_meV": 78, "spin_wave_stiffness_meV_Å2": 147, "exchange_stiffness_pJ_per_m": 0.62, "mean_spins_with_what_they_induce_μB": {"Mn": 4.0}, "chief_couplings": [{"pair": "Mn–Mn", "distance_Å": 6.83, "neighbours": 6, "J_meV": 17.2}, {"pair": "Mn–Mn", "distance_Å": 11.59, "neighbours": 12, "J_meV": 0.03}, {"pair": "Mn–Mn", "distance_Å": 11.84, "neighbours": 6, "J_meV": -0.1}]}, "structure": {"cell": {"a": 6.835, "c": 9.365}, "sites": [["K", "1a", 0, 0, 0], ["K", "2d", "1/3", "2/3", 0.393], ["Ag", "2d", "1/3", "2/3", 0.8264], ["Mn", "1b", 0, 0, 0.5], ["Cl", "2d", "1/3", "2/3", 0.0799], ["Cl", "6i", 0.1627, 0.8373, 0.6565]], "relaxed_in": "r²SCAN+U+rVV10 (U = 1.7 eV on Mn)", "starting_structure": "a calculated one from the Alexandria database"}, "ground_state": {"method": "r²SCAN+U+rVV10", "program": "dft", "energy_above_hull_meV_per_atom": 92, "magnetic_order": "ferromagnetic", "kind_of_order_is_decided_in_this_method": false}, "notes_on_the_results": {"notes": ["An oxide or a halide without a gap is often a false metal, whose couplings can be far from the real crystal's.", "In this calculation it is a metal.", "All of one atom's couplings add up to: Mn +103 meV. The model fades them out between 12 and 24 Å, and each sum is of the faded ones, though the chief couplings are given whole.", "In the model this order is stable against every small turn, so no spiral, canting or other order lies lower.", "In one direction its order has next to no stiffness, since its layers or chains are hardly coupled or since couplings cancel, and a lone layer or chain of such spins never quite orders. So the Monte Carlo's figure is only an estimate: the temperature at which the order spreads across the finite sample that was simulated, or across one of its layers. Whether and where the real crystal orders would depend on its anisotropy and on quantum fluctuations, which are left out.", "The magnons are from linear spin-wave theory without anisotropy. Their stiffness is the geometric mean of three principal values that run from 9.0 to 590 meV Å². The higher magnons would be broadened by the electrons' spin flips.", "The response is on a k-mesh of 288 points, with a smearing of 0.1 eV.", "A metal's distant couplings converge slowly. In our test on 142 metals of up to 16 atoms, by the force theorem, a k-mesh 1.5 times as fine, with the couplings faded out by 36 Å, changed the mean-field temperature by a median 1%. It changed those stiffnesses and magnon speeds that we would give as values by a median 3%, and one in ten by over 14%, and it reversed the order's stability against small turns in 9 of the metals.", "The remaining notes are on the crystal's structure and ground state.", "The magnetic order is undecided, since the lowest states are too close to rank with confidence.", "The Mn ions lie on a symmetry axis and, by a rough count from the net moment, may have their d level partly filled, and no run started from a Jahn–Teller distortion that alternates from ion to ion. So r²SCAN+U+rVV10 could have missed a gap that needs such a distortion, or an order of the orbitals or charges.", "The ground state's Fermi level lies about 0.3 eV below a gap of about 3.0 eV, with 1 hole between them for every 14 atoms.", "The crystal comes out as a metal with its U, which suits insulators: a U favours moments, and an order of charges or orbitals that would open a gap can be missed."]}, "run_times": {"this_property": ["r²SCAN single point (14 atoms, 48 k-points, spin-polarised, light settings): 42 s on 4 vCPUs (Intel Xeon).", "r²SCAN single point with exchange couplings (14 atoms, 288 k-points, spin-polarised): 7.9 min on 4 vCPUs (Intel Xeon).", "UppASD, classical Heisenberg Monte Carlo temperature scan with the model's ground state and spin waves (1 spin and 77 couplings per cell, supercells of some thousands of spins): 3.6 min on 2 vCPUs (AMD EPYC).", "Together these used 41 vCPU-minutes."]}}